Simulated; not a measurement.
{"formula": "Sc2Ir3PtSi4", "space_group": "P-4m2", "property": "optical response and colour of a metal", "method": {"name": "r²SCAN", "program": "dft", "known_error": "In our tests on 21 metals, its reflectance near 633 nm missed the measured one by 4 percentage points in the median, but by 19 to 28 in copper, TiN and AuAl₂, and in an earlier test by 38 in VN."}, "notes": ["The spectrum is that of independent particles, without local fields or spin–orbit coupling. The free electrons' damping isn't calculated, but taken as 0.1 eV. The transitions between bands are smeared by 0.1 eV, and their lifetimes, which would smooth peaks and dips, are left out.", "A reflectance is a flat surface's at normal incidence, and the colour is that of its mirror reflection in daylight. They and ε are means over polarisations. The film is free-standing and has that mean ε, and the sunlight is AM1.5G. The sphere is far smaller than the wavelength, and a value for a range is a mean over photon energy.", "The lowest plasmon is taken as the first energy at which ε₁ rises through zero with an ε₂ under 2, or under 5 if that zero is sharp. The strongest peak of energy loss can lie far higher. Over 8 eV ε₁ often grazes zero, so the plasmon can be many eV wide, and another zero could have counted. Its energy hasn't been tested against measurement."], "values": {"unscreened_plasma_energy_of_free_electrons_eV": 3.93, "least_unscreened_plasma_energy_over_polarisations_eV": 2.41, "polarisation_of_plasmon_and_onset": "across c", "lowest_plasmon_eV": 21.11, "interband_onset_eV": null, "reflectance_percent": {"450 nm": 41, "550 nm": 45, "633 nm": 54, "650 nm": 56}, "permittivity_at_633_nm": {"ε1": -4.0, "ε2": 14}, "interband_ε2": {"0.5 eV": 41, "0.75 eV": 47, "1 eV": 44, "1.25 eV": 33, "1.5 eV": 22, "2 eV": 13, "3 eV": 13, "5 eV": 8.6}, "plasmonic_quality_−ε1/ε2_at_633_nm": 0.28, "colour_CIELAB": {"L*": 74, "a*": 5, "b*": 5, "C*": 7}, "sunlight_absorbed_by_an_opaque_piece_percent": 44, "daylight_through_a_10_nm_film_percent": 34, "width_of_hyperbolic_range_eV": 0.0, "absorption_of_a_small_sphere_in_water_um2_per_um3": {"400 to 700 nm": 17, "700 to 1350 nm": 5.5}, "mean_interband_ε2_from_800_to_2500_nm": 39}, "structure": {"cell": {"a": 3.981, "c": 10.014}, "sites": [["Sc", "2g", 0, 0.5, 0.2574], ["Ir", "1a", 0, 0, 0], ["Ir", "2g", 0, 0.5, 0.6324], ["Pt", "1b", 0.5, 0.5, 0], ["Si", "1c", 0.5, 0.5, 0.5], ["Si", "1d", 0, 0, 0.5], ["Si", "2g", 0, 0.5, 0.8619]], "relaxed_in": "r²SCAN", "starting_structure": "a calculated one from the Alexandria database"}, "ground_state": {"method": "r²SCAN", "program": "dft", "energy_above_hull_meV_per_atom": 39, "magnetic_order": "none"}, "notes_on_the_results": {"notes": ["The free electrons' plasma energy is 3.93 eV (4.5 across c and 2.4 along c). The plasmon is given for light polarised across c, where the crystal conducts best. That polarisation's ε₁ first rises through zero at 0.95 eV, but with an ε₂ of 29 that is too damped to count as a plasmon. The lowest zero that is sharp, or has little loss, is the plasmon at 21.11 eV.", "Up to 8 eV, the mean ε₂ of the transitions between bands has a local peak of 47 at 0.7 eV. For light polarised across c, the ε₂ of the transitions between bands is already over 1 at 0.3 eV, the lowest energy that is looked at, so no onset is given. A clear window, in which it stays under 1 just above the plasmon, is looked for only where the plasmon lies under 5 eV.", "At 633 nm, by axis, ε is 0.48 + 14i across c and −13 + 16i along c. Depending on the polarisation, it reflects 47% across c and 69% along c, a contrast of 23 points by the unrounded values.", "The absorption of a small sphere of it in water has no strong, clear peak between 0.5 and 5 eV, but rises to 55 μm² per μm³ by 5 eV. The sphere's plasmon needs ε₁ near −3.5 and a small ε₂.", "From 3.74 eV to 5.15 eV, ε₁ is negative for one polarisation and positive for another, and that is the widest of several such stretches. But to count as hyperbolic it has to be larger in size than ε₂ in both, and no such range is 0.05 eV wide. Within that stretch it comes nearest at 4.40 eV, where ε is 2.8 + 9.4i across c and −3.0 + 9.5i along c."]}, "run_times": {"this_property": ["r²SCAN single point with independent-particle optics (10 atoms, 384 k-points, 192-point k-mesh for the optics, 135 bands, k·p interpolation between the k-points): 44 s on 4 vCPUs (AMD EPYC)."]}}